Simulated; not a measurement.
{"formula": "CaTe3O8", "space_group": "C2/c", "property": "doping limits", "method": {"name": "r²SCAN supercells of the charged native defects, at one k-point, corrected for their size, and set against HSE06's band edges", "program": "VASP 6.6.1, with our DFT code for the band edges and the permittivity, and pydefect 0.10.1 for the correction", "known_error": "Where two crystals' limits differed by 0.75 eV or more, the one with the lower value had reached the higher measured carrier density in 26 of 26 p-type pairs, mostly against three oxides, and 36 of 47 n-type ones, and in wide gaps the limits can be too hopeful by 0.7 eV or more."}, "notes": ["A limit is the Fermi level at which the first of these native defects costs nothing, and says nothing of whether a dopant dissolves or is shallow.", "The remaining notes are on the crystal's structure and ground state.", "The gap in r²SCAN is typically 20 to 30% too narrow, by our tests."], "values": {"host_band_gap_eV": 3.7, "p_type_limit_above_valence_band_eV": 0.92, "n_type_limit_below_conduction_band_eV": null, "growth_for_these_limits": "the best for each doping"}, "structure": {"cell": {"a": 12.58, "b": 5.693, "c": 10.031, "beta": 115.74}, "sites": [["Ca", "4e", 0, 0.4382, 0.25], ["Te", "4a", 0, 0, 0], ["Te", "8f", 0.2161, 0.0881, 0.858], ["O", "8f", 0.0804, 0.2181, 0.6619], ["O", "8f", 0.0989, 0.2415, 0.118], ["O", "8f", 0.1047, 0.0917, 0.4078], ["O", "8f", 0.1842, 0.3954, 0.9104]], "relaxed_in": "r²SCAN", "starting_structure": "a measured one from the Crystallography Open Database"}, "ground_state": {"method": "r²SCAN", "program": "our DFT code", "energy_above_hull_meV_per_atom": 0, "magnetic_order": "none"}, "notes_on_the_results": {"notes": ["The limits are from vacancies of Ca, Te and O; interstitial Ca, Te and O; the antisites Ca on Te, Ca on O, Te on Ca, Te on O, O on Ca and O on Te. Of the sites of O, only three were calculated. Net charges are in brackets, with any spin. The elements' usual charges are no guide here, so each is taken with its electrons paired at growing charges of both signs, up to one that is too great for it, and beyond 4 only as far as its ions' full charges lead. One that involves only Ca keeps its usual charge, though. Unpaired electrons are tried where one of those states has a level for them. A listed state needn't be the defect's stable one anywhere in the gap, and at a high charge may include carriers that the host traps beside it. A defect that rebuilds its bonds in a way that wasn't calculated may cost less, which would make a limit too hopeful. The supercell has 72 atoms, and its images lie 10.0 Å apart. There, at one mean-value k-point, away from Γ, VASP relaxed 242 defect structures with PBEsol, and then, with r²SCAN, each defect's best at each charge that it held. A relaxation stops, often at its first step in the second functional, once it is predicted to gain under 4 meV more in the first or 8 meV in the second, and that gain is counted. One that runs out of steps may have up to 50 meV left. The size correction (after Kumagai and Oba) uses a static permittivity of 12 to 32 by axis.", "Aligned by the mean electrostatic potential, HSE06's valence-band top lies 0.53 eV below r²SCAN's, and its conduction-band bottom 0.30 eV above r²SCAN's, whose gap is 2.87 eV with the supercell's settings. These values leave out spin–orbit coupling, which narrows the ground state's gap by 0.04 eV. The chemical potentials are bounded by the crystal's competing phases, calculated in our DFT code with r²SCAN at 0 K, and by O₂ at 1000 K and 1 bar, with free energies from CODATA and the NIST-JANAF tables. Any lower form of its own formula is ignored.", "p-type limit: 0.92 eV, counted from the valence-band top into the gap. With the Fermi level there, Te on Ca (2+) costs nothing. This is in the growth that favours p-type doping most, with chemical potentials, counted from the elements at 0 K, of −6.35 eV for Ca, −1.10 eV for Te and −1.10 eV for O, in equilibrium with O₂ gas at 1000 K and 1 bar and solid CaTe₂O₅ from the Materials Project.", "In that growth, with the Fermi level at the valence-band top, the formation energies, in the order in which the donors would pin it, are −1.84 eV for Te on Ca (2+), −1.78 eV for the O vacancy (2+), −2.55 eV for interstitial Te (4+), −3.69 eV for Te on O (6+), −2.07 eV for Ca on O (4+), −2.58 eV for Te on O (5+, spin 1/2), −3.01 eV for interstitial Te (6+), −1.96 eV for Te on O (4+), −0.71 eV for interstitial Ca (2+), −0.47 eV for Ca on O (3+, spin 1/2), −0.13 eV for interstitial Te (3+, spin 1/2), 0.15 eV for Te on O (3+, spin 1/2), 0.60 eV for interstitial O (4+), 0.44 eV for Ca on O (2+), 0.99 eV for interstitial O (2+), 3.80 eV for O on Te (5+, spin 1/2), 1.54 eV for Te on O (2+), 1.60 eV for interstitial Te (2+), 4.51 eV for O on Te (4+), 5.13 eV for O on Ca (4+), 5.01 eV for O on Ca (3+, spin 1/2), 1.82 eV for interstitial O (+, spin 1/2), 5.66 eV for O on Te (3+, spin 1/2), 6.28 eV for O on Te (2+, spin 1), 3.79 eV for Ca on Te (+, spin 1/2), 3.80 eV for Te on O (+, spin 1/2), 6.10 eV for O on Ca (+, spin 1/2) and 7.18 eV for O on Te (+, spin 1/2). Where a defect costs more at a greater charge, by these energies it never takes that charge with the Fermi level in the gap. For the Te vacancy (2+), the Te vacancy (4+), a lower form of interstitial O (2+), Ca on Te (2+), Ca on Te (4+), Ca on Te (3+), Te on O (8+), Te on O (7+) and a lower form of O on Ca (4+) there is only a rough estimate from PBEsol, by which each would pin the Fermi level later. Te on Ca (2+) has 4 O at 1.97 to 2.12 Å, where Ca had 8 O at 2.37 to 2.53 Å (of which 4 O are now 2.67 to 2.96 Å away), and lies 0.5 Å off the site.", "n-type limit: not settled, since the whole cell rearranged around the O vacancy (4−), which might pin first. The structures that did settle put it at 0.90 eV or more, counted from the conduction-band bottom into the gap. With the Fermi level at that value, Ca on Te (2−) costs nothing. This is with chemical potentials, counted from the elements at 0 K, of −6.48 eV for Ca, −0.71 eV for Te and −1.23 eV for O, in equilibrium with solid TeO₂ from the Materials Project and solid CaTe₂O₅ from the Materials Project.", "In that growth, with the Fermi level at the conduction-band bottom, the formation energies, in the order in which the acceptors would pin it, are −1.81 eV for Ca on Te (2−), −3.46 eV for Ca on Te (4−), −4.57 eV for the Te vacancy (6−), −1.38 eV for the Ca vacancy (2−), −2.20 eV for interstitial O (4−), −2.16 eV for the Te vacancy (4−), −1.05 eV for the O vacancy (2−), −3.29 eV for O on Te (8−), −0.78 eV for interstitial O (2−), −1.88 eV for the Te vacancy (5−, spin 1/2), −2.21 eV for O on Te (6−), −1.44 eV for Te on Ca (4−), −0.27 eV for the Te vacancy (3−, spin 1/2), −0.43 eV for O on Te (5−, spin 1/2), −0.20 eV for Te on Ca (3−, spin 1/2), 0.14 eV for O on Te (4−), 0.43 eV for O on Ca (5−, spin 1/2), 0.24 eV for Te on Ca (2−), 0.94 eV for O on Ca (4−), 1.18 eV for Te on O (4−), 1.60 eV for Ca on O (4−), 2.03 eV for interstitial Te (4−), 1.56 eV for O on Te (3−, spin 1/2), 1.65 eV for O on Ca (3−, spin 1/2), 1.60 eV for the Te vacancy (2−), 2.48 eV for Ca on O (3−, spin 1/2), 2.50 eV for interstitial Te (3−, spin 1/2), 0.92 eV for interstitial O (−, spin 1/2), 2.47 eV for interstitial Te (2−), 2.64 eV for Te on O (2−), 2.80 eV for O on Ca (2−), 3.35 eV for O on Te (2−), 1.80 eV for Te on Ca (−, spin 1/2), 3.83 eV for O on Ca (−, spin 1/2), 4.24 eV for Te on O (−, spin 1/2), 4.34 eV for interstitial Te (−, spin 1/2) and 5.31 eV for O on Te (−, spin 1/2). Where a defect costs more at a greater charge, by these energies it never takes that charge with the Fermi level in the gap. For Ca on O (2−) there is only a rough estimate from PBEsol, by which it would pin the Fermi level later. Ca on Te (2−) has 6 O at 2.27 to 2.61 Å, where Te had 5 O at 1.92 to 2.43 Å, and lies 0.3 Å off the site.", "HSE06 often falls short in a gap this wide. DD-RSH-CAM, a hybrid whose exact exchange follows the crystal's screening in r²SCAN, puts the band edges 4.7 eV apart, by our DFT code and without spin–orbit coupling. In oxides that is often 0.5 eV or more too wide. With its edges in place of HSE06's, the same defects would give a p-type limit of 1.51 eV. In our tests on four oxides and nitrides, published n-type limits lay within about 0.2 eV of DD-RSH-CAM's, and three p-type ones between the two hybrids'.", "The O vacancy (4+), the O vacancy (3+), interstitial O (3+), Te on Ca (4+), Te on Ca (3+) and O on Ca (2+) are left out, since each doesn't hold that charge here, and takes electrons from the valence band or from distant atoms. The O vacancy (−), the O vacancy (3−), interstitial O (3−), Ca on Te (3−), Ca on O (−), Te on O (3−) and O on Te (7−) are left out, since each doesn't hold that charge here, and gives electrons to the conduction band or to distant atoms. Whether a defect holds a charge was tested only in PBEsol or r²SCAN, so a state that is left out might be held with the Fermi level between r²SCAN's band edge and HSE06's. One of the runs for O on Te (6−) gave no usable energy, so a cheaper form may have been missed. A hole or an electron in a wide orbital that is made of a band's own states is taken to move with that band's edge from r²SCAN to HSE06. The formation energies above include that change, which is 0.53 eV for the Te vacancy (5−, spin 1/2).", "The remaining notes are on the crystal's structure and ground state.", "An estimate puts this formula's other structure higher. It rests on a stored DFT result in our DFT code's r²SCAN+rVV10, shifted by a fit to the scale of our DFT code's r²SCAN. Only the shift depends on a structure that a learned potential relaxed."]}, "run_times": {"this_property": ["Our DFT code, r²SCAN single point (24 atoms, 30 k-points): 16 s on 4 vCPUs (Intel Xeon).", "Our DFT code, HSE06 single point with band energies (24 atoms, 30 k-points, bands at 7 k-points): 4.0 min on 16 vCPUs (AMD EPYC).", "Our DFT code, r²SCAN single point with band energies (24 atoms, 60 k-points, bands at 4 k-points): 22 s on 4 vCPUs (AMD EPYC).", "Our DFT code, r²SCAN DFPT Γ-point phonons, permittivity and Born charges with their ground state (24 atoms, 30 k-points, further k-points of its own for the field's response): 2.4 min on 4 vCPUs (Intel Xeon 6975P-C).", "pydefect, finite-size charge corrections, 313 runs: 2 to 3 s each on 4 vCPUs, summing to 12 min.", "Our DFT code, r²SCAN DFPT permittivity and Born charges with their ground state (24 atoms, 30 k-points, further k-points of its own for the field's response): 4 s on one H100 GPU.", "Our DFT code, RPA@r²SCAN dielectric matrix at one q-point with its ground state (24 atoms, 3 k-points, 1,350 empty bands, 150 eV screening cutoff): 39 s on 16 vCPUs (AMD EPYC).", "Our DFT code, DD-RSH-CAM single point (24 atoms, 30 k-points): 1.8 min on 16 vCPUs (AMD EPYC).", "Our DFT code, DD-RSH-CAM's screened stand-in single point with band energies (24 atoms, 30 k-points, bands at 7 k-points): 3.3 min on 16 vCPUs (AMD EPYC).", "Its runs, timed or not, include those on the perfect crystal, and any on an element, but not those behind its hull of competing phases."]}}